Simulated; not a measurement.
{"formula": "Mo2FePt", "space_group": "P4/mmm", "property": "magnetocrystalline anisotropy and orbital moments", "method": {"name": "r²SCAN with spin–orbit coupling, in the projected form, by second variation, summed by tetrahedra", "program": "dft", "known_error": "On 20 ferromagnetic metals in our tests, given their measured structures and orders, it had the measured easy direction for 16 and the anisotropy constant within a factor of two for 10, but another order can reverse its sign. r²SCAN has no unique form for spins that can tilt. On 60 random magnets with small cells, in the DFT code but with smearing, older PAW data and coarser k-meshes, the spin–orbit part in its multicollinear form, which we trust less, differed from the projected form's by a median of 21%, and had the other sign for 6. In the projected form, second variation came within 10% of self-consistent runs for 56 of the 58 of those that had both."}, "notes": ["In the calculated order, spins are opposed in all of the Fe–Fe pairs at 2.72 Å and in none at 3.84 Å. The real crystal's pattern can be another.", "With so heavy an element, second variation can be a third off a self-consistent result.", "The anisotropy is for 0 K, and includes the dipolar energy. We haven't tested the orbital moments against measurements.", "The remaining notes are on the crystal's structure and ground state.", "r²SCAN puts the magnetic metals Cr, Fe and Co too low in energy beside many of their compounds, so one that has been made can seem unstable, most of all where that element is among its competing phases.", "r²SCAN can give a metal moments that are too large, or that the real one lacks, and can choose the wrong order."], "values": {"anisotropy_constant_MJ_per_m3": -0.85, "anisotropy_energy_meV_per_magnetic_atom": -0.3, "easy_plane_at_right_angles_to": "c", "direction_is_clear_of_the_k_point_error": true, "orbital_moments_μB": {"spins along c": {"Fe": 0.055}, "spins along a": {"Fe": 0.051}}}, "structure": {"cell": {"a": 2.716, "c": 7.735}, "sites": [["Mo", "2g", 0, 0, 0.2308], ["Fe", "1c", 0.5, 0.5, 0], ["Pt", "1d", 0.5, 0.5, 0.5]], "relaxed_in": "r²SCAN", "starting_structure": "a calculated one from the Alexandria database"}, "ground_state": {"method": "r²SCAN", "program": "dft", "energy_above_hull_meV_per_atom": 132, "magnetic_order": "antiferromagnetic"}, "notes_on_the_results": {"notes": ["Spin–orbit coupling is added to the collinear state by second variation. In r²SCAN the spin moments within atomic spheres are Fe ±2.23 μB.", "The spins lie in the plane at right angles to c. Along c they cost 0.303 meV per magnetic atom more, so K = −0.85 MJ/m³, to within about 0.05 from the k-points and how they are summed.", "In meV per magnetic atom, the energy along a less that along c is made of −0.314 from spin–orbit coupling in second variation with smearing, −0.015 from removing the smearing and +0.026 from the dipolar fields between the atoms (without a sample's shape). Half the change in each element's spin–orbit energy is Mo −0.187, Fe −0.140, Pt +0.019. That splits what two elements cause together equally between them, and would add up to the first part if second order were exact.", "Orbital moments are means over a site's atoms, projected on orthogonalised (Löwdin) atomic orbitals, in second variation, and positive where parallel to the atom's spin.", "The dipolar part is summed over the spin density of the run without spin–orbit coupling. It leaves out each atom's field on itself, taking an atom to be all the points that lie nearest to it. With touching spheres as the atoms, it would be +0.025 meV per magnetic atom, in place of +0.026.", "In its projected form, r²SCAN sees the spin density only along the direction that is being tested, so a tilt of the spins away from that direction has no exchange field.", "The finest k-mesh has 4,096 points. The directions' energies are summed on it by tetrahedra, which have no smearing but converge more slowly with the k-mesh. The density, the spin and orbital moments and the elements' shares have a Gaussian smearing of 0.1 eV. The PAW data and the cutoff, of 627 eV, are the defaults of the DFT code."]}, "run_times": {"this_property": ["r²SCAN single point (8 atoms, 512 k-points, spin-polarised): 20 s on 4 vCPUs (Intel Xeon).", "NumPy and SciPy, dipolar sum over the spin density: 3 s on 4 vCPUs (Intel Xeon).", "r²SCAN single point with force-theorem magnetic anisotropy, continued from the converged state, 2 runs (8 atoms, 512 k-points, spin-polarised): 58 s and 2.9 min (4,096-point k-mesh for the non-self-consistent bands) on 4 vCPUs (Intel Xeon).", "Together these used 17 vCPU-minutes."]}}